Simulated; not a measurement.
{"formula": "ZnNi2O3(O2)", "space_group": "C2/m", "property": "Bader charges", "method": {"name": "r²SCAN+U (U = 2.4 eV on Ni), with Bader's analysis of the density", "program": "our DFT code", "known_error": "In our tests on over 100 crystals, our DFT code's and VASP's mean charges of an element differed by 0.01 e in the median, and by about 0.3 e at most, in perchlorates, where our DFT code's match a calculation with all the electrons."}, "notes": ["Sites are numbered by element in the order of the structure's list, and are given only where an element's atoms differ by 0.05 e or more.", "A Bader charge is not an oxidation state: in a salt it's usually smaller, and in an alloy it also counts how the atoms share the space.", "Our own script averages the atoms' charges, and gives any maximum of the density on a bond between two like atoms of a non-metal or metalloid to those atoms.", "Electrons between the atoms, as in an electride, count as an atom's unless the density has a maximum there.", "The remaining notes are on the crystal's structure and ground state.", "The crystal's O₂ or O₃ groups have unpaired electrons, which r²SCAN+U spreads into a band. The superoxides of K, Rb and Cs are really insulators (Kováčik et al., 2012, arXiv:1206.1423), and this crystal may well be one too.", "r²SCAN+U can choose the wrong magnetic order, or give one to a crystal that really has none."], "caution": "The crystal's structure or ground state is in some doubt; see the notes after the results.", "values": {"mean_charges_e": {"Zn": 1.38, "Ni": 1.37, "O": -0.83}, "charges_of_unlike_sites_e": {"O1": -0.27, "O2": -0.42, "O3": -1.15, "O4": -1.13, "O5": -1.16}, "mean_basin_volumes_Å3": {"Zn": 10.8, "Ni": 9.9, "O": 14.1}}, "structure": {"cell": {"a": 10.781, "b": 3.811, "c": 10.431, "beta": 105.19}, "sites": [["Zn", "4i", 0.0955, 0, 0.2144], ["Ni", "4i", 0.2573, 0, 0.6006], ["Ni", "4i", 0.2656, 0, 0.9083], ["O", "4i", 0.0902, 0, 0.6461], ["O", "4i", 0.0938, 0, 0.7738], ["O", "4i", 0.1991, 0, 0.0634], ["O", "4i", 0.212, 0, 0.4089], ["O", "4i", 0.3659, 0, 0.7822]], "relaxed_in": "r²SCAN+U (U = 2.4 eV on Ni)", "starting_structure": "a calculated one from the Alexandria database"}, "ground_state": {"method": "r²SCAN+U", "program": "our DFT code", "energy_above_hull_meV_per_atom": 217, "magnetic_order": "antiferromagnetic", "kind_of_order_is_decided_in_this_method": false}, "notes_on_the_results": {"notes": ["The basins leave out 2% of the cell, where the density is under 0.001 electrons per bohr³.", "The remaining notes are on the crystal's structure and ground state.", "The magnetic order is undecided, since the lowest states are too close to rank with confidence."]}, "run_times": {"this_property": ["Our DFT code, r²SCAN+U single point with Bader charges (32 atoms, 240 k-points, spin-polarised): 85 s on 16 vCPUs (AMD EPYC)."]}}